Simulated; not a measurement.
{"formula": "HgCd3Br8", "space_group": "R-3m", "property": "spin–orbit splittings at the band edges", "method": {"name": "r²SCAN with spin–orbit coupling", "program": "dft", "known_error": "In our tests on 11 semiconductors with no atom heavier than tellurium, r²SCAN's split-off energies were typically 5% under the measured ones (in Carrier and Wei, arXiv:cond-mat/0403409), while its gaps are usually too narrow, and its spin splittings have had only one test against measurement (Sakano et al., arXiv:1205.3005)."}, "notes": ["The bands, and so the gap, were made self-consistent with spin–orbit coupling, with no atom moved.", "The crystal has an inversion, which with time reversal keeps every level twofold, so no band's spins are split.", "The remaining notes are on the crystal's structure and ground state.", "The gap of a halide in r²SCAN+rVV10 is typically 25 to 35% too narrow, by our tests."], "values": {"r²SCAN_gap_without_the_coupling_eV": 2.25, "r²SCAN_gap_with_the_coupling_eV": 2.18, "valence_top_at": "Γ", "conduction_bottom_at": "Γ", "valence_spin_splitting_meV": 0, "valence_spin_splitting_coefficient_α_eV_Å": 0, "conduction_spin_splitting_meV": 0, "conduction_spin_splitting_coefficient_α_eV_Å": 0}, "structure": {"cell": {"a": 7.99, "c": 18.865}, "sites": [["Hg", "3a", 0, 0, 0], ["Cd", "9e", 0.5, 0, 0], ["Br", "6c", 0, 0, 0.2504], ["Br", "18h", 0.1645, 0.8355, 0.5832]], "relaxed_in": "r²SCAN+rVV10", "starting_structure": "a calculated one from the Alexandria database"}, "ground_state": {"method": "r²SCAN+rVV10", "program": "dft", "energy_above_hull_meV_per_atom": 6, "magnetic_order": "none"}, "notes_on_the_results": {"notes": ["Without the coupling, neither edge is a threefold level that lies clear of the other bands, so no split-off energy is given.", "The remaining notes are on the crystal's structure and ground state.", "The crystal's relaxation began in space group C2/m with 12 atoms in the primitive cell, and ended within 0.03 Å of the higher symmetry of space group R-3m."]}, "run_times": {"this_property": ["r²SCAN single point, 2 runs (12 atoms): 11 s (3×3×3 k-mesh) and 21 s (5×5×5 k-mesh) on 4 vCPUs (Intel Xeon).", "r²SCAN single point with band energies (12 atoms, 3×3×3 k-mesh, bands at 80 k-points): 13 s on 16 vCPUs (Intel Xeon).", "r²SCAN single point with band energies (12 atoms, 3×3×3 k-mesh, bands at 21 k-points): 19 s on 4 vCPUs (Intel Xeon).", "r²SCAN+SOC single point with band energies (12 atoms, 3×3×3 k-mesh, with a search for the band edges over many further k-points): 12 s on 16 vCPUs (Intel Xeon).", "Together these used 10 vCPU-minutes."]}}